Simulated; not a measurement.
{"property": "energy of a planar fault", "host": "Ni3Si", "host_structure": "L1₂", "fault": "antiphase boundary on (0 0 1), with a shift of 1/2[1 1 0]", "series": ["The antiphase boundary on (0 0 1), with a shift of 1/2[1 1 0] in L1₂ crystals", "Planar faults in L1₂ Ni3Si"], "definition": "The energy is the excess over the perfect crystal, for each unit of the fault's area.", "method": "r²SCAN, with plane waves and PAW, in a periodic cell of 28 atoms with no vacuum, and one fault in its 24 Å. The learned potential PET-MAD relaxed 4 shaken starts, and 4 in cells doubled in the plane. r²SCAN relaxed the ideal structure, the potential's lowest and a shake of the best, with the atoms and the cell's third vector free. No atom was added or removed. The plane waves faded out smoothly about a cutoff of 480 eV, with Gaussian smearing of 0.2 eV, and energies are taken to zero width. It was relaxed on 12×12×2 (generalised) k-points, and its energy is on 23×23×4 (generalised). The DFT code's search for lower electronic states ran on each final structure, and included magnetic ones. PBEsol, RPBE and LDA repeated it as single points on r²SCAN's structures, at 360, 360 and 360 eV. The structures were scaled by 0.999 for PBEsol, 1.020 for RPBE and 0.990 for LDA, which brings the pure host to that functional's own volume. There is no spin–orbit coupling, and no vibration or temperature. Neighbours are listed out to 2.99 Å, or to 1.22 times the nearest one's distance if that is more.", "known_errors": "This method missed its check against measurements. On 15 faults in eight ordered metals the median error was 41% (57 mJ/m²), 13 were too high, seven of them twofold or more, and only 52 of 75 pairs were in the right order. Cells half as long again moved 14 faults' energies by 1.2 mJ/m² (0.5%) on average, and at most by 9 (2.5%). A search with about three times the starts changed none of 19 boundaries drawn at random. A metal's expansion is an estimate, corrected by the finer mesh's stress and a guessed stiffness, and can differ by 0.05 Å from its relaxed structure's.", "fault_energy_mJ_per_m2": {"r2SCAN": 609, "PBEsol": 627, "RPBE": 549, "LDA": 657}, "agreement": "The methods agree on the sign. They span 108, or 18% of their mean size.", "at_the_fault_r2SCAN": {"energy_for_each_cell_of_the_plane_meV": 456.0, "area_of_that_cell_ang2": 12.0, "on_the_coarser_mesh_mJ_per_m2": 609, "expansion_along_the_normal_ang": 0.01, "nearest_inequivalent_atoms": [{"element": "Ni", "height_ang": -4.37, "neighbours_ang": "4 Ni at 2.448, 4 Si at 2.450, 4 Ni at 2.454", "bader_charge_e": -0.16}, {"element": "Si", "height_ang": -4.35, "neighbours_ang": "4 Ni at 2.444, 4 Ni at 2.450, 4 Ni at 2.458", "bader_charge_e": 0.47}, {"element": "Ni", "height_ang": -2.63, "neighbours_ang": "2 Ni at 2.435, 2 Si at 2.444, 6 Ni at 2.451, 2 Si at 2.488", "bader_charge_e": -0.14}, {"element": "Ni", "height_ang": -0.92, "neighbours_ang": "4 Ni at 2.435, 4 Si at 2.451, 4 Ni at 2.469", "bader_charge_e": -0.15}, {"element": "Si", "height_ang": -0.84, "neighbours_ang": "4 Ni at 2.416, 4 Ni at 2.451, 4 Ni at 2.488", "bader_charge_e": 0.44}, {"element": "Ni", "height_ang": 0.84, "neighbours_ang": "4 Si at 2.416, 4 Ni at 2.450, 4 Ni at 2.469", "bader_charge_e": -0.17}, {"element": "Si", "height_ang": 2.53, "neighbours_ang": "4 Ni at 2.416, 4 Ni at 2.451, 4 Ni at 2.488", "bader_charge_e": 0.44}, {"element": "Ni", "height_ang": 2.6, "neighbours_ang": "4 Ni at 2.435, 4 Si at 2.451, 4 Ni at 2.469", "bader_charge_e": -0.15}, {"element": "Ni", "height_ang": 4.31, "neighbours_ang": "2 Ni at 2.435, 2 Si at 2.444, 6 Ni at 2.451, 2 Si at 2.488", "bader_charge_e": -0.14}]}, "starts_on_the_coarser_mesh_r2SCAN": [{"start": "the ideal structure", "atoms": 28, "energy_mJ_per_m2": 609, "sideways_move_from_the_ideal_ang": 0.0, "ended": "as the one given"}, {"start": "the potential's lowest", "atoms": 28, "energy_mJ_per_m2": 609, "sideways_move_from_the_ideal_ang": 0.0}, {"start": "a shake of the best", "atoms": 28, "energy_mJ_per_m2": 609, "sideways_move_from_the_ideal_ang": 0.0}], "perfect_crystal_r2SCAN": {"space_group": "Pm-3m (221)", "unstrained_cell_to_which_the_indices_refer": {"a_ang": 3.464, "b_ang": 3.464, "c_ang": 3.464, "alpha": 90.0, "beta": 90.0, "gamma": 90.0}, "bulk_modulus_at_fixed_shape_and_sites_GPa": 240, "atoms": [{"element": "Ni", "neighbours_ang": "8 Ni at 2.450, 4 Si at 2.450", "bader_charge_e": -0.16}, {"element": "Si", "neighbours_ang": "12 Ni at 2.450", "bader_charge_e": 0.48}]}, "structure_r2SCAN": {"space_group": "I4/mmm (139)", "cell_ang": [[3.464, 0.0, 0.0], [0.0, 3.464, 0.0], [-1.732, -1.732, 24.265]], "atoms_ang": ["Ni 0.000 1.732 0.858", "Ni 1.732 0.000 0.858", "Ni 1.732 1.732 2.589", "Si 0.000 0.000 2.593", "Ni 0.000 1.732 4.321", "Ni 1.732 0.000 4.321", "Ni 1.732 1.732 6.051", "Si 0.000 0.000 6.065", "Ni 0.000 1.732 7.789", "Ni 1.732 0.000 7.789", "Ni 1.732 1.732 9.499", "Si 0.000 0.000 9.575", "Ni 1.732 0.000 11.258", "Ni 0.000 1.732 11.258", "Ni 0.000 0.000 13.017", "Si 1.732 1.732 12.942", "Ni 1.732 0.000 14.728", "Ni 0.000 1.732 14.728", "Ni 0.000 0.000 16.466", "Si 1.732 1.732 16.452", "Ni 1.732 0.000 18.195", "Ni 0.000 1.732 18.195", "Ni 0.000 0.000 19.928", "Si 1.732 1.732 19.924", "Ni 1.732 0.000 21.659", "Ni 0.000 1.732 21.659", "Ni 0.000 0.000 23.391", "Si 1.732 1.732 23.391"]}, "notes_on_the_results": {"doubts": ["For 1 of the structures r²SCAN's search found a state with moments on most atoms of an element, of up to 0.2 μB, and up to 0.3 meV an atom lower. The host isn't a magnet, so that was taken as the functional's error, and the state without spin is given."]}, "run_times": ["r²SCAN relaxation of the perfect crystal, in the DFT code (4 atoms): 31 s on 8 vCPUs (AMD EPYC).", "a search of a boundary's structures on the learned potential PET-MAD (28 atoms): 37 s on 16 vCPUs (AMD EPYC).", "r²SCAN relaxation of a fault, with single points of it and of the perfect crystal, in the DFT code, in which at least one calculation stopped for want of memory (28 atoms): 1,006 s on 16 vCPUs (AMD EPYC).", "PBEsol search for the perfect crystal's volume, in the DFT code (4 atoms): 7 s on 8 vCPUs (AMD EPYC).", "PBEsol single points on r²SCAN's structures, in the DFT code (28 atoms): 123 s on 16 vCPUs (AMD EPYC).", "RPBE search for the perfect crystal's volume, in the DFT code (4 atoms): 10 s on 8 vCPUs (AMD EPYC).", "RPBE single points on r²SCAN's structures, in the DFT code (28 atoms): 181 s on 16 vCPUs (AMD EPYC).", "LDA search for the perfect crystal's volume, in the DFT code (4 atoms): 8 s on 8 vCPUs (AMD EPYC).", "LDA single points on r²SCAN's structures, in the DFT code (28 atoms): 113 s on 16 vCPUs (AMD EPYC)."]}